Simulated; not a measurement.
{"formula": "WO2", "space_group": "P4_2/mnm", "property": "lattice thermal conductivity", "of": {"temperature_K": 600}, "method": {"name": "the phonons' Boltzmann equation with three-phonon, four-phonon and isotope scattering but none by electrons or spins, and wave-like tunnelling between branches, on forces from r²SCAN+U", "program": "The DFT code, phono3py 4.13 and FourPhonon 1.3, with our own scripts for the force constants", "known_error": "Our test against measurement left out runs that failed such a check."}, "notes": ["The supercells' electrons are smeared by 0.2 eV, which weakens any anomaly that comes from the Fermi surface.", "Wavevectors q are in the reciprocal axes of the conventional cell.", "The values leave out spin–orbit coupling.", "The remaining notes are on the crystal's structure and ground state.", "The magnetic orders were compared without spin–orbit coupling, which is strong on W, and can change which is lowest.", "r²SCAN+U can choose the wrong magnetic order, or give one to a crystal that really has none."], "caution": "Some of these results are doubtful; see the notes after them.", "values": {"conductivity_W_per_m_K": null}, "structure": {"cell": {"a": 4.649, "c": 3.243}, "sites": [["W", "2a", 0, 0, 0], ["O", "4f", 0.3038, 0.3038, 0]], "relaxed_in": "r²SCAN+U (U = 3 eV on W)", "starting_structure": "a calculated one from the Materials Project"}, "ground_state": {"method": "r²SCAN+U", "program": "dft", "energy_above_hull_meV_per_atom": 0, "magnetic_order": "ferromagnetic"}, "notes_on_the_results": {"notes": ["The conductivity isn't settled, since the fitted force constants miss the harmonic forces by 7.4%, where the limit is 5%. That is a failure of the fit, which in a magnet or a metal can come of the electrons changing their state as the atoms move.", "The fitted force constants miss the cubic forces by 35.8%, where the limit is 25%. That is a failure of the fit, which in a magnet or a metal can come of the electrons changing their state as the atoms move. The solution itself came to 24.2 W/(m K), as a mean over directions. That and the figures below may be far off, and count as no values. The force constants were fitted to the forces in 108 randomly displaced supercells, without the long-range forces of Born charges, which need a gap.", "By direction, the solution came to 19.8 W/(m K) in the plane of a and b, and 33.0 along c.", "The forces are those of its ferromagnetic order at 0 K. Heat that the spins carry is left out, and so is their scattering of phonons. In r²SCAN+U the crystal has no gap, or one of under 0.1 eV. Heat that electrons carry, which is most of a good metal's, is left out, and so is their scattering of phonons. In our test, InAs, InSb and black phosphorus, whose calculated gaps are under 0.1 eV, came within 13% of their measured conductivities. Cu, TiC and θ-TaN came within 15% of the lattice's part in published calculations that have that scattering, but W was 4 times as high. Al was about 2 to 3.5 times as high as published even without it.", "The heat capacity is 3.29 MJ/(m³ K). In displacements as large as classical thermal motion's, the cubic forces are 19% of the harmonic ones. The strongest bonds set that figure, which says little of a loosely held atom. Over all the modes, most of which carry little heat, the phonons' widths are on average 1.2% of their frequencies. Four-phonon collisions make 5% of the scattering of those that carry the heat.", "Half of the heat is carried by phonons below 97 cm⁻¹, and nine tenths below 216, in a spectrum that reaches 653. Half is carried by free paths of over 40 nm, in modes that hold 3.0% of the heat capacity. Half is carried by phonons that are faster than 3.1 km/s, and half by those that live longer than 11 ps. These medians follow whichever modes still carry the heat, so more scattering can raise them.", "By frequency, in steps of 50 cm⁻¹ from zero, the shares of the heat are 20, 33, 23, 11, 6 and 2%, with 4% above 300. By branch, counted from the lowest at each wavevector, the first 6 carry 31, 20, 26, 8, 6 and 4%, and the other 12 together 6%.", "These are the 8 modes with the largest shares of the heat on this mesh of 2,057 wavevectors, each with its number of equivalent wavevectors, its frequency, speed and lifetime, and their joint share: branch 3 at q = (1/11, 0, 0), ×4, 36 cm⁻¹, 5.4 km/s, 120 ps, 3.3%; branch 1 at q = (1/11, 0, 1/17), ×8, 27 cm⁻¹, 3.1 km/s, 200 ps, 2.8%; branch 3 at q = (0, 0, 1/17), ×2, 42 cm⁻¹, 6.9 km/s, 130 ps, 2.5%; branch 3 at q = (1/11, 0, 1/17), ×8, 55 cm⁻¹, 6.2 km/s, 36 ps, 2.1%; branch 1 at q = (1/11, 0, 0), ×4, 20 cm⁻¹, 3.0 km/s, 180 ps, 1.5%; branch 3 at q = (1/11, 0, 2/17), ×8, 90 cm⁻¹, 6.5 km/s, 22 ps, 1.1%; branch 1 at q = (2/11, 1/11, 1/17), ×16, 42 cm⁻¹, 3.5 km/s, 36 ps, 1.0%; branch 1 at q = (2/11, 1/11, 0), ×8, 41 cm⁻¹, 5.1 km/s, 30 ps, 0.9%. The modes nearest Γ also stand for the longer waves that the mesh misses, so their shares, and those of the lowest frequencies, depend on the mesh.", "It would be 5% higher without four-phonon scattering, 1% higher with one isotope of each element, and 2% lower by relaxation times, which treat every collision as resisting the flow. Tunnelling between modes gives under 0.5% of it. Our own correction for the longest sound waves, which phono3py's mesh samples poorly, gives 7% of the conductivity. In grains of 100 nm, whose walls scatter every phonon, it is 15.4 W/(m K), or 64% as much.", "A separate calculation of its harmonic spectrum, by frozen waves, found no imaginary mode at its own wavevectors.", "The remaining notes are on the crystal's structure and ground state.", "Two compounds that might be among its lowest competing phases, W₈O₂₁ (from the Materials Project, space group Pbam, with 116 atoms in its primitive cell) and W₂₅O₇₃ (from the Materials Project, space group P2/c, with 196 atoms in its primitive cell), went uncalculated, so the energy above the hull may be too low.", "The lowest calculated mixture of competing phases rests on the fitted energy of W, with which that metal's compounds are usually off by 0.1 eV for each of its atoms, and seldom by over 0.3. Alloys and other metal-rich compounds of W are left out in r²SCAN+U, and one of them might lower the mixture.", "The crystal comes out as a metal with its U, which suits insulators: a U favours moments, and an order of charges or orbitals that would open a gap can be missed.", "A U works against bonds between atoms of Mo or W, and favours moments in their place: in our tests with r²SCAN, it removed the pairs of MoO₂'s measured structure, and took the real La₂Mo₂O₇ from 9 to 67 meV per atom above the hull. Here such atoms have moments and lie near enough to bond, so those moments, the structure and any gap may be false, and the crystal may seem more stable than it is."]}, "run_times": {"this_property": ["Drawing of randomly displaced supercells: 1 s on 4 vCPUs (AMD EPYC).", "r²SCAN+U single point, 112 runs (spin-polarised): from 32 s (18 atoms, 100 k-points) to 11 min (24 atoms, 96 k-points) on 16 vCPUs, summing to 3.4 h.", "phono3py and FourPhonon, phonon Boltzmann transport with three-phonon scattering and randomly sampled four-phonon processes, after a fit of force constants to given forces (6 atoms, 2,057 three-phonon q-points): 2.9 min on 16 vCPUs (AMD EPYC).", "Together these used 55 vCPU-hours."]}}